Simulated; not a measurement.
{"formula": "Ca3Cu6Sn5", "space_group": "Immm", "property": "electric field gradients and quadrupole couplings", "method": {"name": "r²SCAN", "program": "dft", "known_error": "In our tests on 74 crystals, 83 quadrupole couplings of various elements lay typically 10% from the measured ones, and within 25% four times in five, though small ones can be far off."}, "notes": ["The gradients are for atoms at rest. Vzz is the tensor's principal value of largest size. A coupling is the size of eQVzz/h, for the isotope's tabulated quadrupole moment Q (Stone, IAEA, INDC(NDS)-0833, 2021). A site's number counts its element's sites in the structure's order.", "Spin–orbit coupling is left out, which can move the gradients at and beside Sn. In our tests it moved some heavy elements' by next to nothing, and Bi's in Bi₂Se₃ by over half."], "caution": "Some of these results are doubtful; see the notes after them.", "values": {"sites": {"Ca1": {"Vzz_1e21_V_per_m2": 2.0, "asymmetry": 0.72, "isotope": "43Ca", "quadrupole_coupling_size_MHz": 1.98, "highest_NQR_line_MHz": 0.4}, "Ca2": {"Vzz_1e21_V_per_m2": -0.43, "asymmetry": 0.31, "isotope": "43Ca", "quadrupole_coupling_size_MHz": 0.423, "highest_NQR_line_MHz": 0.09}, "Cu1": {"Vzz_1e21_V_per_m2": 3.01, "asymmetry": 0.13, "Vzz_axis": "along b", "isotope": "63Cu", "quadrupole_coupling_size_MHz": 16.0, "highest_NQR_line_MHz": 8.02}, "Cu2": {"Vzz_1e21_V_per_m2": -1.98, "asymmetry": 0.35, "Vzz_axis": "along a", "isotope": "63Cu", "quadrupole_coupling_size_MHz": 10.5, "highest_NQR_line_MHz": 5.38}, "Sn1": {"Vzz_1e21_V_per_m2": -6.17, "asymmetry": 0.92}, "Sn2": {"Vzz_1e21_V_per_m2": 20.0, "asymmetry": 0.19}}}, "structure": {"cell": {"a": 4.352, "b": 10.002, "c": 12.768}, "sites": [["Ca", "2a", 0, 0, 0], ["Ca", "4i", 0, 0, 0.3109], ["Cu", "4h", 0, 0.1984, 0.5], ["Cu", "8l", 0, 0.2822, 0.1155], ["Sn", "2d", 0.5, 0, 0.5], ["Sn", "8l", 0, 0.3429, 0.3271]], "relaxed_in": "r²SCAN", "starting_structure": "a calculated one from the Alexandria database"}, "ground_state": {"method": "r²SCAN", "program": "dft", "energy_above_hull_meV_per_atom": 16, "magnetic_order": "none"}, "notes_on_the_results": {"notes": ["By Löwdin's projections, Cu1's d orbitals hold 9.77 electrons, and dxy + dx²−y² − (dxz + dyz)/2 − dz² is −0.01, with z along the axis of Vzz; Cu2's d orbitals hold 9.75 electrons, and dxy + dx²−y² − (dxz + dyz)/2 − dz² is 0.00, with z along the axis of Vzz. These counts move charge from anions to cations, so they compare only between sites with like neighbours, and to about 0.03 electron. A positive imbalance makes Vzz more positive, but uneven p orbitals, which aren't counted, often outweigh it.", "At Ca1, Ca2, Sn1 and Sn2, a coarser mesh of k-points may change the gradient by up to a quarter, or by 0.04 × 10²¹ V/m² where it is small.", "Where the asymmetry is near 1, Vzz's sign and axis say little."]}, "run_times": {"this_property": ["r²SCAN single point with electric field gradients, 2 runs (14 atoms): 9 s (324 k-points) and 26 s (675 k-points) on 16 vCPUs.", "r²SCAN single point (14 atoms, 324 k-points): 15 s on 16 vCPUs (AMD EPYC).", "Together these used 13 vCPU-minutes."]}}